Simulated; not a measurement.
{"formula": "Sc3In", "space_group": "P6_3/mmc", "property": "surface energy and work function", "of": {"face": "(1 0 -1 1)", "termination": "2 Sc, with ScIn at 1.27 Å beneath it as cut"}, "method": {"name": "r²SCAN on a slab", "program": "dft", "known_error": "In our r²SCAN tests on four faces of Fe and Ni, work functions were 0.25 to 1.0 eV too low, and Fe's mean surface energy matched measurement; other magnets' are untested."}, "notes": ["The slab was started in the crystal's magnetic order, and no other was tried at the face.", "The surface stress is rough: in our test on one face of a metal, it went from 0.8 to 1.9 N/m with the mesh and the thickness.", "The moments are sizes, for each element's outermost atoms, however deep those lie. Each is within a sphere whose radius is about 0.4 of its atom's shortest bond, so a change in that bond at the face changes the value by that alone.", "The cut breaks 20.5 Sc–In (3.18 to 3.20 Å) and 20.5 Sc–Sc (3.15 to 3.21 Å) bonds per nm², for the two new faces together.", "The slab is bare and stoichiometric. A learned potential (PET-OMat) chose its cut and starting positions, from which r²SCAN relaxed it. A reconstruction may have been missed, and no other thickness was tried.", "The remaining notes are on the crystal's structure and ground state.", "r²SCAN can give a metal moments that are too large, or that the real one lacks, and can choose the wrong order."], "structure": {"cell": {"a": 6.402, "c": 5.215}, "sites": [["Sc", "6h", 0.8307, 0.6614, 0.25], ["In", "2c", "1/3", "2/3", 0.25]], "relaxed_in": "r²SCAN", "starting_structure": "a measured one from the Crystallography Open Database", "slab": {"atoms": 24, "thickness_A": 11.4, "surface_cell": {"a": 6.4, "b": 8.26, "gamma": 67.2}}}, "values": {"surface_energy_J_per_m2": 1.39, "work_function_eV": 3.25, "tensile_surface_stress_averaged_over_directions_N_per_m": 1.2, "outer_atoms_move_out_from_slab_middle_A": {"Sc": -0.13}, "moment_within_spheres_of_topmost_atoms_μB": {"Sc": 0.43}, "their_moment_within_spheres_in_the_crystal_μB": {"Sc": 0.46}}, "ground_state": {"method": "r²SCAN", "program": "dft", "energy_above_hull_meV_per_atom": 0, "magnetic_order": "ferromagnetic"}, "run_times": {"this_property": ["The learned potential PET-OMat, first guess at the structure, which DFT may not use (8 atoms): 10 s on 4 vCPUs (AMD EPYC).", "The learned potential PET-OMat, screening and relaxations of candidate slabs, 3 runs (at most 96 atoms): from 17 s (1 face) to 2.0 min (12 faces) on 16 vCPUs (AMD EPYC), summing to 2.9 min.", "r²SCAN relaxation in a fixed cell, 4 runs (spin-polarised, cell with vacuum): from 22 s (16 atoms, 36 k-points, 4 steps) to 2.2 min (24 atoms, 36 k-points, 4 steps) on 16 vCPUs (AMD EPYC), summing to 4.5 min.", "r²SCAN single point, 6 runs (spin-polarised): from 19 s (8 atoms, 1,053 k-points) to 2.8 min (24 atoms, 81 k-points, cell with vacuum) on 16 vCPUs (AMD EPYC), summing to 6.0 min.", "Together these used 3.6 vCPU-hours.", "These runs were for 3 cuts of its faces together."]}}